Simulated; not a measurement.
{"formula": "Np(IO3)4", "space_group": "P4_2/n", "property": "Mössbauer parameters", "of": {"nucleus": "237Np"}, "method": {"name": "r²SCAN+rVV10", "program": "dft", "known_error": "In our tests its isomer shifts missed 6 measured ones by 6 mm/s on average, of a range of 92."}, "notes": ["The parameters are for atoms at rest. They are calculated with harder PAW data than usual. Velocities are for the γ ray of 59.54 keV. The coupling is eQVzz, for the ground level's tabulated quadrupole moment Q of +3886 mb (Stone, IAEA, INDC(NDS)-0833, 2021).", "The isomer shift is against NpAl₂, from the density at the nucleus by a straight line that is fitted to the measured shifts of 6 sites. So few sites, of which only one is in a metal, make the known error itself unsure. The one of Np(VI) was missed by 16 mm/s when it was left out of the fit. We haven't compared this nucleus's calculated couplings with measured ones.", "Spin–orbit coupling is left out, which can move the gradients at and beside Np and I. In our tests it moved some heavy elements' by next to nothing, and Bi's in Bi₂Se₃ by over half.", "The gradients are those of the magnetic state, whose order, uneven filling of the orbitals or slight distortion can give a site a gradient or an asymmetry that the structure's symmetry forbids.", "The remaining notes are on the crystal's structure and ground state.", "A partly filled 5f shell has several states in r²SCAN, and a calculation can end in one that is up to 0.1 eV per atom above the lowest, with another gap and another ranking of the magnetic orders.", "The ground state's moments on neptunium are the spins alone, without the orbital moments that spin–orbit coupling brings. The real moments on neptunium, and their order, may be quite different, or they may vanish.", "r²SCAN puts the filled 5f levels of neptunium too high and the empty ones too low, so the real gap may be much wider than r²SCAN's, as it was by 1.5 to 2 eV in our tests of three dioxides.", "With spin–orbit coupling a gap in r²SCAN+rVV10 is usually too narrow, so it needn't be nearer the real one than the gap without.", "r²SCAN+rVV10 can choose the wrong magnetic order, or give one to a crystal that really has none."], "caution": "The crystal's structure or ground state is in some doubt; see the notes after the results.", "values": {"sites": {"Np": {"isomer_shift_mm_per_s": -6, "quadrupole_coupling_mm_per_s": null}}}, "structure": {"origin_choice": 2, "cell": {"a": 9.771, "c": 5.297}, "sites": [["Np", "2a", 0.25, 0.25, 0.25], ["I", "8g", 0.0289, 0.7488, 0.22], ["O", "8g", 0.0565, 0.3352, 0.0436], ["O", "8g", 0.0922, 0.326, 0.5514], ["O", "8g", 0.1259, 0.8356, 0.7545]], "relaxed_in": "r²SCAN+rVV10", "starting_structure": "a measured one from the Crystallography Open Database"}, "ground_state": {"method": "r²SCAN+rVV10", "program": "dft", "energy_above_hull_meV_per_atom": 6, "magnetic_order": "ferromagnetic", "kind_of_order_is_decided_in_this_method": false}, "notes_on_the_results": {"notes": ["At Np the calculation gives a quadrupole coupling eQVzz of −19.79 mm/s, from Vzz = −10.1 along c and η = 0, with Vzz in 10²¹ V/m².", "No quadrupole coupling is given as a value, since the f shell may be partly filled, and this calculation can't be relied on for which of its orbitals are filled.", "No hyperfine field is given, since at Np it usually comes mostly from the 5f electrons' orbital moment, which needs spin–orbit coupling.", "The remaining notes are on the crystal's structure and ground state.", "The magnetic order is undecided, since the lowest states are too close to rank with confidence.", "The ground state's band edges weren't searched for again with spin–orbit coupling, so its gap with that may be too wide."]}, "run_times": {"this_property": ["r²SCAN+rVV10 single point with electric field gradients (34 atoms, 72 k-points, spin-polarised, 800 eV cutoff): 1.9 min on 16 vCPUs (AMD EPYC)."]}}